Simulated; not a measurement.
{"material": "amorphous SiO₂/largely crystalline HfO₂ with an oxide layer of 75% Ta and 25% Pm", "family": "dipole layers between amorphous silica and largely crystalline hafnia", "design": {"dopant": "Pm", "codopant": "Ta", "share": 75}, "added_cations_1e14_per_cm2": {"Pm": 1.81, "Ta": 5.44}, "method": "Learned potentials made this structure. NEP89 quenched the two films, and PET-MAD relaxed them, and then, with every mass set to 25 u, melted the middle of the stack at 5000 K, held it at 3200 K for 4.5 ps, cooled it to 1400 K in 9 ps and then to 100 K, and relaxed it. r²SCAN in our DFT code at 500 eV (PAW, Γ point, dipole correction) then relaxed it for up to 12 steps, towards 0.12 eV/Å. Atoms tagged 0 stayed where the potentials put them, and those tagged 2 moved as one body. The undoped stacks' and crystalline oxides' values were calculated beforehand in our DFT code, with the same PAW files. A threshold shift is the vacuum step of a blank, which is the same stack with a layer of HfO₂, less this stack's. The learned potential is poor for open 4f shells, so it melted La in place of Pm, and only the DFT relaxation tells the two apart. There Pm is trivalent, with its 4f electrons held in the core, so their levels are left out of the gap.", "check_against_measurements": "This method missed its check: for six elements, differences between mean shifts were 0.32 V off, where 0.25 was allowed and predicting no change gives 0.44. That supports a large change's direction, and not its size. The other quantities are unchecked. No measured shift was compared for Pm.", "limits": "There is no silicon channel, gate metal or fixed charge, and the layer was put at the interface by hand. The potentials have no explicit long-range electrostatics. PET-MAD's energies favour large dipoles more than r²SCAN's do, so it probably exaggerates differences between layers. The slab's free faces can set its gap. The melt's height is fixed by an assumed volume for each oxide, which the added thickness mostly repeats.", "note": "This is one small glass. Its step scatters from glass to glass by 0.6 to 1.2 V, depending on the layer, so only the mean of many is a prediction. A state's shares are as our DFT code divides it among the atoms, and another division would give other shares.", "caution": "Some of these results are doubtful; see the notes after them.", "zero_of_the_shifts": "The blank only adds HfO₂ to HfO₂, which should shift nothing, yet its vacuum step lies 0.26 ± 0.05 V from that of the stack with no layer, for an unknown cause. So the zero of these shifts is unsure by about that much, and those from the blank were mostly more negative than the measured ones. This layer's mean shift is negative from the blank and positive from the stack with no layer, so the calculation doesn't show which way it moves a threshold.", "threshold_shift_of_all_cells_V": {"mean": -0.23, "standard_error": 0.068, "cells": 128, "mean_from_the_stack_with_no_layer": 0.035}, "r2SCAN": {"vacuum_step_hafnia_less_silica_eV": -1.939, "slab_gap_eV": 3.73, "highest_filled_state_shares": {"O": 0.95, "Si": 0.03, "Hf": 0.0, "Ta": 0.0, "Pm": 0.01}, "lowest_empty_state_shares": {"O": 0.39, "Si": 0.0, "Hf": 0.06, "Ta": 0.53, "Pm": 0.03}, "threshold_shift_V": 0.794, "largest_force_left_eV_per_angstrom": 0.065, "dopants": {"Pm": {"effective_coordination_number": 5.02, "oxygen_bond_angstrom": 2.338, "share_of_its_oxygens_on_Si": 0.2, "share_of_its_oxygens_on_Hf": 0.4}, "Ta": {"effective_coordination_number": 4.76, "oxygen_bond_angstrom": 1.921, "share_of_its_oxygens_on_Si": 0.09, "share_of_its_oxygens_on_Hf": 0.57}}, "Si_O_Si_bridges": 46, "oxygens_on_one_Si": 4, "O_O_bonds": 0}, "structure_from_the_learned_potentials": {"cell_angstrom": [10.5, 10.5, 30.0], "elements": "O O O O O O O O O Si O O Si Si O Si Si Si O O O O O O O Si O O O O O Si O O O O O O O O O O Si Si Si O Si O O O Si O O O Si Si O O Si Si Si O Si O Si Si O O Si O Si Si O Hf O O Hf Hf Hf O O Hf Hf O O O O Hf O O O O Hf Hf Hf Hf Hf O O O O Hf Hf O O O Hf O Hf O O O Hf Hf O O Hf O O Hf O Hf O O O Hf Hf O O O O O O Hf O O O O O O O O O O Ta O O Ta O O Ta Ta O O Pm Ta O O O O O Ta O O O Pm O O O O", "tags": "01101110110101000101001000100111001000011100110111111101000100000100111121112212122111121122111111222112222212221121222222121221111122122212111111111111111111111111111111", "positions_angstrom": [[2.528, 2.356, 7.941], [2.336, 8.097, 11.102], [0.582, 7.661, 13.074], [9.384, 2.866, 5.668], [3.547, 4.314, 12.48], [0.053, 3.52, 12.05], [0.001, 0.993, 12.652], [5.701, 1.542, 8.326], [4.046, 2.35, 10.481], [0.895, 7.507, 11.494], [9.777, 0.232, 5.938], [0.877, 5.914, 11.187], [1.121, 2.605, 8.715], [9.032, 0.428, 12.157], [4.651, 5.591, 5.398], [5.046, 5.304, 8.552], [5.757, 1.38, 6.713], [10.278, 9.702, 9.768], [10.267, 6.33, 7.753], [7.94, 1.537, 12.682], [6.161, 8.542, 8.056], [0.676, 4.146, 8.558], [6.068, 8.221, 13.349], [8.3, 8.687, 6.386], [2.06, 7.514, 8.539], [2.782, 2.344, 6.322], [2.386, 2.041, 12.507], [6.246, 7.569, 5.613], [6.214, 5.723, 7.521], [10.264, 8.289, 10.603], [1.396, 9.903, 9.464], [10.088, 4.966, 11.473], [2.756, 3.814, 5.634], [6.211, 10.37, 6.239], [6.628, 2.097, 10.641], [10.495, 1.789, 7.873], [9.468, 9.701, 8.392], [2.093, 6.323, 6.229], [4.251, 1.66, 6.1], [4.054, 9.095, 9.451], [1.112, 2.083, 10.24], [6.431, 8.389, 10.694], [6.706, 8.83, 6.559], [8.045, 3.649, 6.254], [2.499, 8.688, 9.594], [5.161, 2.292, 12.847], [3.29, 5.213, 6.217], [8.286, 9.487, 12.481], [9.408, 0.301, 10.577], [4.885, 6.624, 9.485], [3.793, 2.81, 12.048], [5.598, 4.04, 9.334], [5.911, 10.485, 12.062], [9.308, 5.672, 12.736], [1.117, 7.121, 7.268], [6.394, 1.516, 12.127], [1.428, 1.684, 5.673], [7.371, 4.934, 5.426], [9.78, 4.975, 8.52], [0.902, 2.129, 11.855], [6.162, 5.963, 5.915], [6.855, 2.518, 6.278], [9.676, 9.382, 6.821], [8.59, 4.231, 7.694], [10.389, 1.69, 6.242], [5.416, 8.166, 9.438], [3.717, 4.89, 7.747], [0.492, 8.458, 6.576], [6.707, 9.086, 12.145], [9.256, 5.009, 10.074], [5.437, 2.473, 9.628], [10.268, 6.487, 13.838], [3.535, 9.077, 24.602], [3.618, 4.614, 18.688], [2.063, 3.132, 19.285], [7.872, 5.615, 16.57], [1.786, 2.676, 24.172], [1.787, 7.925, 24.169], [0.231, 4.446, 19.122], [7.038, 6.636, 24.538], [8.841, 10.348, 19.206], [3.535, 5.261, 23.071], [5.286, 7.924, 24.17], [10.284, 2.787, 20.353], [2.032, 1.342, 15.591], [7.121, 8.006, 20.693], [10.418, 7.929, 20.296], [0.04, 0.012, 23.071], [8.274, 7.671, 18.504], [6.267, 3.649, 17.341], [0.034, 3.827, 24.595], [5.285, 9.392, 22.782], [1.525, 1.58, 20.519], [5.358, 1.525, 20.531], [5.339, 6.924, 20.458], [0.094, 9.423, 18.917], [6.892, 4.037, 19.353], [7.868, 2.222, 18.603], [0.037, 6.637, 24.538], [3.538, 1.387, 24.544], [1.787, 4.141, 22.78], [7.039, 9.412, 19.096], [3.807, 9.475, 18.869], [8.789, 9.396, 22.778], [1.788, 1.414, 22.59], [8.79, 6.666, 22.584], [8.786, 2.674, 24.164], [0.037, 9.079, 24.596], [8.709, 1.469, 20.435], [7.034, 3.825, 24.591], [5.283, 1.412, 22.584], [7.038, 1.386, 24.535], [8.709, 6.701, 20.44], [1.914, 7.062, 20.449], [5.286, 6.664, 22.586], [6.004, 7.383, 16.018], [5.285, 2.675, 24.165], [8.786, 4.144, 22.777], [8.792, 1.416, 22.582], [0.036, 5.26, 23.07], [1.789, 6.663, 22.586], [7.037, 0.009, 23.069], [1.976, 8.627, 18.944], [3.536, 3.828, 24.597], [3.674, 8.174, 20.65], [7.035, 5.261, 23.069], [3.536, 0.01, 23.075], [0.132, 5.518, 20.909], [0.153, 3.118, 17.334], [5.458, 0.302, 18.964], [3.6, 5.583, 20.798], [5.507, 4.781, 14.901], [1.789, 9.389, 22.778], [8.788, 7.927, 24.166], [0.079, 0.233, 20.99], [3.536, 6.636, 24.541], [0.037, 1.386, 24.541], [5.284, 4.142, 22.775], [4.045, 9.188, 16.613], [7.037, 9.077, 24.595], [7.08, 2.724, 20.891], [5.366, 8.229, 18.799], [6.972, 5.482, 20.971], [3.216, 0.725, 17.757], [4.824, 8.234, 14.82], [8.142, 2.117, 15.664], [0.662, 5.315, 14.522], [1.775, 2.074, 17.351], [4.853, 3.183, 19.594], [10.274, 8.686, 17.115], [5.867, 5.472, 16.508], [9.223, 7.115, 16.894], [5.241, 1.495, 15.95], [3.42, 0.576, 20.711], [3.105, 4.819, 14.657], [3.747, 0.427, 15.817], [3.991, 5.659, 16.95], [4.103, 9.983, 14.238], [8.739, 4.972, 19.232], [9.303, 7.122, 14.96], [3.54, 7.075, 14.388], [6.952, 1.646, 16.939], [5.554, 5.591, 18.87], [0.963, 0.793, 18.69], [7.004, 0.179, 20.927], [9.333, 4.047, 15.599], [1.876, 5.719, 18.937], [7.203, 10.322, 17.169], [3.001, 3.436, 17.004], [10.362, 5.775, 17.344]]}, "structure_after_r2SCAN": {"cell_angstrom": [10.5, 10.5, 30.0], "elements": "O O O O O O O O O Si O O Si Si O Si Si Si O O O O O O O Si O O O O O Si O O O O O O O O O O Si Si Si O Si O O O Si O O O Si Si O O Si Si Si O Si O Si Si O O Si O Si Si O Hf O O Hf Hf Hf O O Hf Hf O O O O Hf O O O O Hf Hf Hf Hf Hf O O O O Hf Hf O O O Hf O Hf O O O Hf Hf O O Hf O O Hf O Hf O O O Hf Hf O O O O O O Hf O O O O O O O O O O Ta O O Ta O O Ta Ta O O Pm Ta O O O O O Ta O O O Pm O O O O", "tags": "01101110110101000101001000100111001000011100110111111101000100000100111121112212122111121122111111222112222212221121222222121221111122122212111111111111111111111111111111", "positions_angstrom": [[2.528, 2.356, 7.941], [2.38, 8.138, 11.08], [0.681, 7.665, 13.058], [9.384, 2.866, 5.668], [3.515, 4.27, 12.621], [0.125, 3.539, 12.033], [0.01, 0.998, 12.635], [5.701, 1.542, 8.326], [4.065, 2.41, 10.508], [0.951, 7.526, 11.467], [9.777, 0.232, 5.938], [0.933, 5.937, 11.139], [1.121, 2.605, 8.715], [9.045, 0.435, 12.131], [4.651, 5.591, 5.398], [5.046, 5.304, 8.552], [5.757, 1.38, 6.713], [10.299, 9.715, 9.754], [10.267, 6.33, 7.753], [7.947, 1.527, 12.668], [6.161, 8.542, 8.056], [0.676, 4.146, 8.558], [6.109, 8.239, 13.346], [8.3, 8.687, 6.386], [2.06, 7.514, 8.539], [2.782, 2.344, 6.322], [2.409, 1.983, 12.483], [6.246, 7.569, 5.613], [6.214, 5.723, 7.521], [10.302, 8.313, 10.608], [1.409, 9.92, 9.424], [10.155, 4.98, 11.454], [2.756, 3.814, 5.634], [6.211, 10.37, 6.239], [6.64, 2.098, 10.629], [10.495, 1.789, 7.873], [9.468, 9.701, 8.392], [2.093, 6.323, 6.229], [4.251, 1.66, 6.1], [4.069, 9.113, 9.414], [1.121, 2.069, 10.228], [6.435, 8.369, 10.683], [6.706, 8.83, 6.559], [8.045, 3.649, 6.254], [2.515, 8.708, 9.563], [5.182, 2.271, 12.854], [3.29, 5.213, 6.217], [8.31, 9.486, 12.444], [9.425, 0.32, 10.554], [4.873, 6.626, 9.478], [3.801, 2.802, 12.094], [5.619, 4.048, 9.328], [5.93, 10.477, 12.022], [9.397, 5.694, 12.727], [1.117, 7.121, 7.268], [6.405, 1.509, 12.11], [1.428, 1.684, 5.673], [7.371, 4.934, 5.426], [9.78, 4.975, 8.52], [0.93, 2.122, 11.841], [6.162, 5.963, 5.915], [6.855, 2.518, 6.278], [9.676, 9.382, 6.821], [8.59, 4.231, 7.694], [10.389, 1.69, 6.242], [5.414, 8.164, 9.43], [3.717, 4.89, 7.747], [0.492, 8.458, 6.576], [6.732, 9.085, 12.117], [9.278, 5.015, 10.082], [5.444, 2.484, 9.628], [10.354, 6.506, 13.816], [3.542, 9.154, 24.552], [3.64, 4.694, 18.649], [2.095, 3.198, 19.223], [7.915, 5.675, 16.492], [1.793, 2.753, 24.122], [1.794, 8.002, 24.12], [0.248, 4.515, 19.093], [7.045, 6.713, 24.488], [8.861, 10.414, 19.179], [3.542, 5.338, 23.021], [5.293, 8.001, 24.12], [10.309, 2.858, 20.308], [2.099, 1.453, 15.538], [7.141, 8.09, 20.65], [10.429, 8.004, 20.238], [0.047, 0.088, 23.021], [8.268, 7.736, 18.454], [6.298, 3.737, 17.316], [0.041, 3.904, 24.545], [5.292, 9.468, 22.732], [1.541, 1.649, 20.459], [5.368, 1.596, 20.479], [5.354, 7.01, 20.415], [0.117, 9.506, 18.862], [6.91, 4.114, 19.335], [7.905, 2.309, 18.576], [0.044, 6.714, 24.488], [3.545, 1.464, 24.494], [1.794, 4.218, 22.73], [7.056, 9.5, 19.043], [3.823, 9.553, 18.805], [8.796, 9.472, 22.728], [1.796, 1.491, 22.54], [8.797, 6.743, 22.534], [8.793, 2.751, 24.115], [0.044, 9.156, 24.546], [8.728, 1.54, 20.393], [7.04, 3.902, 24.541], [5.29, 1.489, 22.534], [7.044, 1.462, 24.485], [8.72, 6.784, 20.388], [1.921, 7.137, 20.397], [5.293, 6.74, 22.536], [6.052, 7.468, 16.026], [5.292, 2.752, 24.115], [8.793, 4.221, 22.727], [8.799, 1.492, 22.532], [0.043, 5.337, 23.02], [1.796, 6.74, 22.537], [7.044, 0.086, 23.019], [1.989, 8.709, 18.897], [3.543, 3.905, 24.548], [3.679, 8.243, 20.598], [7.042, 5.338, 23.02], [3.543, 0.087, 23.026], [0.147, 5.596, 20.864], [0.179, 3.222, 17.295], [5.475, 0.372, 18.918], [3.613, 5.657, 20.754], [5.505, 4.862, 14.871], [1.796, 9.466, 22.728], [8.795, 8.004, 24.116], [0.099, 0.312, 20.939], [3.543, 6.713, 24.492], [0.044, 1.463, 24.492], [5.291, 4.219, 22.726], [4.103, 9.289, 16.587], [7.044, 9.154, 24.545], [7.089, 2.793, 20.854], [5.384, 8.312, 18.769], [6.985, 5.561, 20.928], [3.255, 0.836, 17.707], [4.864, 8.3, 14.809], [8.246, 2.3, 15.64], [0.738, 5.337, 14.533], [1.809, 2.17, 17.289], [4.866, 3.259, 19.558], [10.274, 8.784, 17.062], [5.902, 5.547, 16.466], [9.227, 7.213, 16.842], [5.312, 1.599, 15.913], [3.433, 0.647, 20.666], [3.143, 4.967, 14.704], [3.818, 0.533, 15.775], [4.029, 5.756, 16.924], [4.186, 10.057, 14.223], [8.753, 5.045, 19.192], [9.38, 7.16, 14.916], [3.55, 7.162, 14.404], [7.038, 1.775, 16.876], [5.576, 5.672, 18.836], [0.975, 0.88, 18.622], [7.016, 0.258, 20.877], [9.442, 4.208, 15.652], [1.894, 5.785, 18.896], [7.274, 10.452, 17.125], [2.995, 3.569, 16.925], [10.375, 5.888, 17.321]]}, "notes_on_the_results": {"known_limit": "Where our DFT code holds a lanthanide's 4f shell in the core, it uses pslibrary's PAW files with an added f projector. That projector was set by agreement with VASP, so a repeat in VASP isn't wholly independent. "}, "run_times": ["melt and quench of 2 cells with the learned potential PET-MAD, 64 runs (170 atoms): 2,063 to 6,745 s each on 4 vCPUs (AMD EPYC, Intel Xeon).", "r²SCAN relaxation in our DFT code, 128 runs (170 atoms): 132 to 729 s each on 16 vCPUs (AMD EPYC, Intel Xeon).", "HSE06 single point in our DFT code, 4 runs (170 atoms): 686 to 1,830 s each on 16 vCPUs (AMD EPYC, Intel Xeon)."]}